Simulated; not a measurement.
{"formula": "K3PuI6", "space_group": "P2_1/c", "property": "Bader charges", "method": {"name": "r²SCAN+U (U = 1 eV on Pu), with Bader's analysis of the density", "program": "our DFT code", "known_error": "In our tests on over 100 crystals, our DFT code's and VASP's mean charges of an element differed by 0.01 e in the median, and by about 0.3 e at most, in perchlorates, where our DFT code's match a calculation with all the electrons."}, "notes": ["A Bader charge is not an oxidation state: in a salt it's usually smaller, and in an alloy it also counts how the atoms share the space.", "Our own script averages the atoms' charges, and gives any maximum of the density on a bond between two like atoms of a non-metal or metalloid to those atoms.", "The values leave out spin–orbit coupling.", "The remaining notes are on the crystal's structure and ground state.", "With spin–orbit coupling a gap in r²SCAN+U is usually too narrow, so it needn't be nearer the real one than the gap without.", "r²SCAN+U can choose the wrong magnetic order, or give one to a crystal that really has none."], "caution": "The crystal's structure or ground state is in some doubt; see the notes after the results.", "values": {"mean_charges_e": {"K": 0.85, "Pu": 1.81, "I": -0.73}, "mean_basin_volumes_Å3": {"K": 24.0, "Pu": 23.0, "I": 59.5}}, "structure": {"cell": {"a": 8.213, "b": 9.113, "c": 14.587, "beta": 123.36}, "sites": [["K", "2a", 0, 0, 0], ["K", "4e", 0.2055, 0.0997, 0.7483], ["Pu", "2d", 0.5, 0, 0.5], ["I", "4e", 0.1236, 0.1731, 0.4349], ["I", "4e", 0.2718, 0.7038, 0.4274], ["I", "4e", 0.4077, 0.0508, 0.2649]], "relaxed_in": "r²SCAN+U (U = 1 eV on Pu)", "starting_structure": "a calculated one from the Alexandria database"}, "ground_state": {"method": "r²SCAN+U", "program": "our DFT code", "energy_above_hull_meV_per_atom": 6, "magnetic_order": "ferromagnetic", "kind_of_order_is_decided_in_this_method": false}, "notes_on_the_results": {"notes": ["The remaining notes are on the crystal's structure and ground state.", "The ground state's moments on plutonium are the spins alone, without the orbital moments that spin–orbit coupling brings. The real moments on plutonium, and their order, may be quite different, or they may vanish.", "The magnetic order is undecided, since the lowest states are too close to rank with confidence. The spins lie 8.2 Å or more apart and hardly couple, so they would be paramagnetic at all but the lowest temperatures.", "The gap depends on the order: in r²SCAN+U and on the same k-points, another state, with opposed spins and no net moment, has a gap that is 0.07 eV wider.", "The ground state's band edges weren't searched for again with spin–orbit coupling, so its gap with that may be too wide."]}, "run_times": {"this_property": ["Our DFT code, r²SCAN+U single point with Bader charges (20 atoms, 48 k-points, spin-polarised): 2.3 min on 16 vCPUs (Intel Xeon)."]}}